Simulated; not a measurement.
{"formula": "LiSi2N3", "space_group": "Cmc2_1", "property": "band gap under pressure", "method": {"name": "r²SCAN, from cells of slightly less and more volume with the shape and atoms relaxed, at 0 K", "program": "dft", "known_error": "In our tests of r²SCAN on nine mostly stiff crystals without moments, the gap's dE/d ln V was on average 1.0 eV from the measured one and its dE/dP 7 meV per GPa, though a soft crystal's error per GPa can be many times that."}, "notes": ["The remaining notes are on the crystal's structure and ground state.", "The gap in r²SCAN is typically 20 to 30% too narrow, by our tests."], "caution": "Some of these results are doubtful; see the notes after them.", "structure": {"cell": {"a": 9.206, "b": 5.286, "c": 4.778}, "sites": [["Li", "4a", 0, 0.159, 0], ["Si", "8b", 0.1658, 0.3366, 0.4875], ["N", "4a", 0, 0.2255, 0.5666], ["N", "8b", 0.1981, 0.3606, 0.126]], "relaxed_in": "r²SCAN", "starting_structure": "a calculated one from the Materials Project"}, "values": {"gap_slope_with_pressure_meV_per_GPa": null, "gap_slope_with_log_volume_eV": null, "least_direct_gap_slope_with_log_volume_eV": -2.84, "hydrostatic_bulk_modulus_GPa": 169}, "ground_state": {"method": "r²SCAN", "program": "dft", "energy_above_hull_meV_per_atom": 0, "band_gap_eV": 5.75, "magnetic_order": "none"}, "notes_on_the_results": {"notes": ["With 2% less and more volume (steps of 0.02 in ln V), and the shape and atoms relaxed, the pressure changes by +3.49 and −3.27 GPa, which is a bulk modulus of 169 GPa. Each 1% of volume changes a by 0.32%, b by 0.37% and c by 0.30%.", "The r²SCAN gap changes by +3 meV when squeezed and by −90 meV when stretched. Those make no single slope. The squeezed side alone gives a dE/d ln V of −0.17 eV and the stretched side −4.51, and neither counts as a result.", "The least direct gap changes by +55 meV when squeezed and by −58 meV when stretched, so its dE/d ln V is −2.84 eV and its dE/dP is 16.8 meV per GPa."]}, "run_times": {"this_property": ["r²SCAN relaxation in a fixed cell, 6 runs (12 atoms, 336 k-points): from 7 s (2 steps) to 12 s (5 steps) on 16 vCPUs (AMD EPYC), summing to 57 s.", "r²SCAN single point with band energies, 3 runs (12 atoms, 96 k-points, bands at 54 k-points): 10 to 11 s each on 4 vCPUs (AMD EPYC), summing to 32 s.", "Together these used 17 vCPU-minutes."]}}